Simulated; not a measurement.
{"formula": "SrAuZnSn2", "space_group": "I-4m2", "property": "Mössbauer parameters", "of": {"nucleus": "119Sn"}, "method": {"name": "r²SCAN", "program": "dft", "known_error": "In our tests its isomer shifts missed 27 measured ones by 0.12 mm/s on average, and its splittings were typically a quarter off, and too large for tin(II)."}, "notes": ["The parameters are for atoms at rest. Velocities are for the γ ray of 23.87 keV. The splitting has the sign of eQVzz, for the excited level's tabulated quadrupole moment Q of −132 mb (Stone, IAEA, INDC(NDS)-0833, 2021).", "The isomer shift is against CaSnO₃ or SnO₂, from the density at the nucleus by a straight line that is fitted to the measured shifts of 27 sites. How well it ranks similar crystals hasn't been tested.", "Spin–orbit coupling is left out, which can move the gradients at and beside Au and Sn. In our tests it moved some heavy elements' by next to nothing, and Bi's in Bi₂Se₃ by over half.", "The remaining notes are on the crystal's structure and ground state.", "r²SCAN puts grey tin, the reference for Sn, about 0.1 eV per atom too far below white tin, the metal (against the real difference in Mehl et al., arXiv:2010.07168). So a metal's formation energy can be about 0.1 eV too high for each Sn atom, as our fit to measured intermetallics also finds, with a wide scatter. That changes its energy above the hull only where elemental Sn is a competing phase."], "values": {"sites": {"Sn": {"isomer_shift_mm_per_s": 1.88, "quadrupole_splitting_mm_per_s": -0.54, "Vzz_1e21_V_per_m2": 6.33, "asymmetry": 0.46, "Vzz_axis": "along c (towards a neighbouring Sn)"}}}, "structure": {"cell": {"a": 4.637, "c": 11.598}, "sites": [["Sr", "2a", 0, 0, 0], ["Au", "2c", 0, 0.5, 0.25], ["Zn", "2d", 0, 0.5, 0.75], ["Sn", "4e", 0, 0, 0.3771]], "relaxed_in": "r²SCAN", "starting_structure": "a calculated one from the Alexandria database"}, "ground_state": {"method": "r²SCAN", "program": "dft", "energy_above_hull_meV_per_atom": 42, "magnetic_order": "none"}, "notes_on_the_results": {"notes": ["By Löwdin's projections, Sn's valence shell holds 1.47 s and 3.24 p electrons, of which the p orbital along the axis of Vzz holds 0.95 electrons, and the two across it 1.14 each on average. These counts move charge from anions to cations, so they compare only between sites with like neighbours, and to about 0.03 electron. In our tests an imbalance of under 0.2 electron followed the gradient poorly. In a few test crystals an s electron was worth about +3.6 mm/s of shift, and a p electron −0.4."]}, "run_times": {"this_property": ["r²SCAN single point with electric field gradients, 2 runs (5 atoms): 32 s (1,600 k-points) and 53 s (3,200 k-points) on 4 vCPUs (AMD EPYC).", "r²SCAN single point (5 atoms, 864 k-points): 24 s on 4 vCPUs (AMD EPYC).", "Together these used 7.3 vCPU-minutes."]}}